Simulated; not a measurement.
{"step": "Ni(tmeda)Cl2* + Al(C2H5)3* → Ni(tmeda)Cl* + Al(C2H5)3Cl*", "abbreviations": {"tmeda": "tetramethylethylenediamine, C6H16N2"}, "face": "NiAl(100)", "about": "Part of a network of reactions for the thermal atomic layer deposition of NiAl on itself. The slab was cut from the crystal at rev-vdW-DF2's lattice (a = 2.881 Å), and is 8.6 Å thick, with its lowest 57% of atoms held and Al outermost. In rev-vdW-DF2 its surface energy is 26% above that of the lowest face that was tried, (110), at chemical potentials midway between those of the film's equilibria with its two neighbouring solids. In rev-vdW-DF2's tests of this slab with Cl, CO and an adatom, a finer k-mesh than the energies' moved an energy of adsorption by up to 0.02 eV (1.4%), a wider cell (where the site was the same) by 0.007 eV (0.4%), and more held layers by 0.03 eV (1.9%), where the percentages are of those energies' mean size.", "method": "Plane-wave PAW DFT in our DFT code. rev-vdW-DF2 made the structures and vibrations, from starts that learned potentials proposed, and r²SCAN+rVV10, optB88-vdW and RPBE are single points on those structures. optB88-vdW is close kin to rev-vdW-DF2, so their agreement shows little, and RPBE has no dispersion, so it binds large fragments too weakly. A star marks what is adsorbed. Each fragment is alone in its cell on a clean face, where a film that grows is crowded and rough. Energies are electronic, with no zero-point energy unless they say so. The slab is Al72Ni54, with its lowest 72 atoms held, in a cell of 1.49 nm² by 30 Å, with a dipole correction. Its k-mesh is 2×2 shifted for structures and 3×3 shifted for energies, which are extrapolated from a Gaussian smearing of 0.2 eV. Each energy had a search for lower electronic states. rev-vdW-DF2's also tested for a magnet, and the other methods have spin only where it found one. Wavenumbers are with the slab held still, so by the reduced mass the stretch of a bond to one of its atoms is too low, by up to about half where that atom is much the lighter. Reactants and products are each at their lowest found, and apart, from runs that aren't among those timed here. For a metal complex that any cycle doses, a whole silane, H2, O2, O3 and N2O, that is only among the forms in which it lands from the gas. Atoms count as bonded within 1.22 times the sum of their covalent radii plus 0.1 Å, and hollows of different stacking aren't told apart.", "search": "The learned potential PET-MAD began 36 scans and 80 guesses with the bonds half made, and refined the lowest. Another learned potential climbed from 32 copies of the lowest tops. A second search began from a low pose of Ni(tmeda)Cl2* that DFT had relaxed. DFT tried 3 of the lowest paths, and a lower one may exist. Moves between sites and conformers are taken to be faster than the step. One calculator jumped between all these structures, which is the likely cause of any warning on its trajectory's energy.", "known_errors": ["Against 15 barriers of small molecules on Ru, Rh, Ir and NiAl, derived from measurements (three are those of functionals that match molecular beams, one of them RPBE), the mean absolute error was 0.41 eV (46% of the mean size) in rev-vdW-DF2, 0.50 (55%) in r²SCAN+rVV10, 0.35 (39%) in optB88-vdW and 0.16 (18%) in RPBE. On average rev-vdW-DF2 put the 7 from the gas 0.56 eV (77%) too low, the 5 splittings on the surface 0.29 eV (31%) too low and the 3 recombinations 0.28 eV (22%) too high. In rev-vdW-DF2, 29 differences between them of over 0.2 eV (0.87 on average) were 58% off, and 86% had the right sign. So rev-vdW-DF2 missed our pass mark (0.2 eV and 25%, with differences under 50% off and 85% right in sign). RPBE met it. Trends between faces are barely tested. No measured case had a halogen, a precursor or a large ligand, or was on Mo or a silicide.", "In all 26 whole reactions that were checked against tabulated enthalpies (of metal halides, carbonyls and RuO₄), all four methods put the way from the gaseous precursor to the film too far uphill, by a mean 1.6 to 1.9 eV a molecule (47% to 57% of the mean size). Their spread doesn't show this error, and how it's shared among the steps is unknown.", "A random 162 steps were searched again on PET-MAD alone, about three times as hard and from another seed. In rev-vdW-DF2 its top was over 0.1 eV lower (about 14% of a typical barrier) in 24, and that much higher in 11. Only 10 of the lower ones were converged saddles that lead to the products, and those were at most 0.5 eV lower.", "As a test of the program alone, VASP made r²SCAN+rVV10 single points on the same structures for 1099 steps of smaller fragments without spin. Its barriers differed from our DFT code's by a mean 0.004 eV (0.6% of their mean size), and by at most 0.03."], "outcome": "The top is a saddle that was converged on DFT's forces, with a negative curvature along its mode. DFT relaxations from its two sides gave the structures before and after it. Those could stop at 0.05 eV/Å, so either may be a shelf and no true minimum.", "top_above_the_reactants_eV": {"rev-vdW-DF2": 0.75, "r²SCAN+rVV10": 0.93, "optB88-vdW": 0.64, "RPBE": 0.7, "range": "0.29 eV, 38% of their mean size (0.29 eV without RPBE)"}, "reaction_energy_eV": {"rev-vdW-DF2": -0.22, "r²SCAN+rVV10": -0.13, "optB88-vdW": -0.29, "RPBE": -0.48, "range": "0.35 eV, 125% of their mean size (0.16 eV without RPBE)", "signs": "agree"}, "rates": {"about": "By transition-state theory, at kT/h over the highest in free energy of the top and the two sides, with no tunnelling, diffusion or count of equivalent paths. Where two fragments meet, a constant is per site, and is to be multiplied by both coverages. The adsorbate's atoms vibrate harmonically on a rigid slab, with imaginary modes and those under 50 cm⁻¹ raised to that, which understates the entropy of what is loosely bound.", "°C": [200, 300, 400], "forward": {"rev-vdW-DF2_zero_point_change_to_the_top_eV": -0.01, "rev-vdW-DF2_prefactor_over_the_top_at_300_°C_per_s": "1.0e+13", "log10_rate_constant_per_s": {"rev-vdW-DF2": [5.2, 6.6, 7.5], "r²SCAN+rVV10": [3.3, 5.0, 6.2], "optB88-vdW": [6.3, 7.5, 8.3], "RPBE": [5.7, 7.0, 7.9], "range": [3.0, 2.5, 2.1], "range_without_RPBE": [3.0, 2.5, 2.1]}}, "backward": {"rev-vdW-DF2_zero_point_change_to_the_top_eV": -0.05, "rev-vdW-DF2_prefactor_over_the_top_at_300_°C_per_s": "6.5e+12", "log10_rate_constant_per_s": {"rev-vdW-DF2": [3.1, 4.8, 6.0], "r²SCAN+rVV10": [2.1, 4.0, 5.4], "optB88-vdW": [3.4, 5.1, 6.3], "RPBE": [0.7, 2.9, 4.4], "range": [2.7, 2.2, 1.9], "range_without_RPBE": [1.3, 1.1, 0.9]}}}, "in_rev-vdW-DF2": {"apart": {"Ni(tmeda)Cl2*": "Ni to 4 Al; N to 1 Al; Cl to 1 Al (×2)", "Al(C2H5)3*": "Al to 3 Al; C to 1 Al (×2); H to 1 Al", "Al(C2H5)3Cl*": "C to 1 Al; Cl to 1 Al", "Ni(tmeda)Cl*": "Ni to 4 Al and 1 Ni; N to 1 Al; Cl to 1 Al"}, "along_the_path": {"before": {"eV_against_the_top_on_the_structures_mesh": -0.35, "parting_Ni1–Cl26_Å": 2.51, "forming_Cl26–Al28_Å": 3.56, "bonded": "Ni to 4 Al; N to 1 Al; Cl to 1 Al (×2); Al to 1 Al; C to 1 Al"}, "top": {"eV_against_the_top_on_the_structures_mesh": 0.0, "parting_Ni1–Cl26_Å": 2.72, "forming_Cl26–Al28_Å": 3.11, "bonded": "Ni to 4 Al; N to 1 Al; Cl to 1 Al (×2)"}, "after": {"eV_against_the_top_on_the_structures_mesh": -0.32, "parting_Ni1–Cl26_Å": 3.12, "forming_Cl26–Al28_Å": 2.44, "bonded": "Ni to 4 Al and 1 Ni; N to 1 Al; Cl to 1 Al (×2); C to 1 Al"}}, "at_the_top": {"bonds_to_the_slab_Å": {"Ni1–Al(s)": [2.35, 2.41, 2.61, 2.66], "N17–Al(s)": [2.25], "Cl26–Al(s)": [2.28], "Cl27–Al(s)": [2.29]}, "own_bonds_Å": {"Ni1–N6": 2.16, "C2–N6": 1.48, "N6–C7": 1.49, "N6–C11": 1.48, "C11–C14": 1.52, "C14–N17": 1.5, "N17–C18": 1.49, "N17–C22": 1.49, "Ni1–Cl27": 2.45, "Al28–C29": 2.03, "C29–C32": 1.53, "Al28–C36": 2.01, "C36–C39": 1.54, "Al28–C43": 1.99, "C43–C46": 1.54}, "bader_charge_e": -2.63, "bader_charges_e": {"Ni1": -0.69, "C2": 0.29, "N6": -0.92, "C7": 0.28, "C11": 0.3, "C14": 0.27, "N17": -1.09, "C18": 0.26, "C22": 0.27, "Cl26": -0.82, "Cl27": -0.78, "Al28": 2.14, "C29": -0.7, "C32": 0.03, "C36": -0.65, "C39": 0.03, "C43": -0.63, "C46": 0.03}, "work_function_eV": {"clean": 4.24, "with_it": 3.3}, "largest_move_of_a_slab_atom_Å": 0.21, "wavenumbers_cm-1": "59i 4i 31 51 57 63 64 70 75 78 82 88 100 109 116 118 121 133 136 146 153 156 166 167 183 191 193 214 216 220 232 239 248 262 262 286 286 298 298 308 330 340 349 439 449 469 484 494 525 555 562 602 634 728 782 789 805 847 876 900 907 918 931 955 968 970 977 989 993 1004 1049 1055 1062 1076 1091 1116 1128 1139 1168 1169 1173 1184 1203 1209 1214 1223 1259 1297 1330 1351 1352 1358 1361 1369 1372 1383 1391 1396 1404 1409 1418 1420 1422 1426 1427 1435 1436 1438 1439 1440 1446 1446 1448 1453 1456 1460 2767 2771 2852 2855 2875 2884 2886 2890 2892 2895 2904 2907 2908 2914 2917 2930 2946 2957 2962 2965 2965 2977 2978 2982 2994 2998 3001 3015 3019 3055 3065", "structure_Å": "Ni1 0.00 0.00 1.45; C2 0.44 0.25 4.41; H3 1.19 -0.54 4.29; H4 0.66 0.83 5.33; H5 -0.54 -0.22 4.51; N6 0.43 1.14 3.23; C7 -0.62 2.17 3.46; H8 -1.60 1.70 3.51; H9 -0.62 2.89 2.62; H10 -0.42 2.72 4.40; C11 1.71 1.88 3.13; H12 1.79 2.56 4.01; H13 1.64 2.52 2.23; C14 2.94 1.00 3.05; H15 2.73 0.09 2.45; H16 3.24 0.67 4.06; N17 4.11 1.69 2.42; C18 5.31 0.88 2.79; H19 5.42 0.86 3.89; H20 5.18 -0.15 2.43; H21 6.21 1.32 2.34; C22 4.30 3.04 3.03; H23 5.26 3.45 2.67; H24 4.32 2.96 4.13; H25 3.50 3.72 2.71; Cl26 -2.57 -0.30 2.31; Cl27 0.28 -2.26 2.33; Al28 -3.94 -2.90 3.34; C29 -2.61 -4.21 2.55; H30 -3.26 -4.82 1.88; H31 -1.94 -3.51 1.99; C32 -1.79 -5.11 3.47; H33 -1.19 -4.51 4.17; H34 -1.08 -5.76 2.91; H35 -2.44 -5.78 4.06; C36 -5.89 -3.33 3.17; H37 -5.94 -4.18 2.45; H38 -6.41 -2.50 2.66; C39 -6.64 -3.71 4.45; H40 -6.19 -4.58 4.96; H41 -7.70 -3.95 4.25; H42 -6.64 -2.88 5.18; C43 -3.30 -2.04 5.01; H44 -2.23 -1.79 4.87; H45 -3.80 -1.07 5.17; C46 -3.46 -2.93 6.26; H47 -2.95 -3.89 6.14; H48 -4.52 -3.15 6.47; H49 -3.05 -2.46 7.17; Al(s) -0.10 1.81 -0.04; Al(s) 1.88 -0.22 -0.04; Al(s) -2.20 -0.23 0.06; Al(s) -0.10 -2.27 0.07; Al(s) 3.95 1.83 0.18"}}, "notes": ["Whatever has over nine atoms other than H is in a wider cell than the rest. Each energy is taken against its own cell's clean slab."], "run_times": ["a search for a fragment's poses with the learned potential PET-MAD (153 atoms): 1,703 s on 16 vCPUs (AMD EPYC).", "a search for a step's saddles with the learned potential PET-MAD, 2 runs (175 atoms): 5,987 to 6,343 s each on 16 vCPUs (AMD EPYC).", "rev-vdW-DF2 search for a saddle and its ends in our DFT code, with the learned potential PET-MAD choosing the steps, 2 runs (175 atoms): 1,388 to 5,045 s each on 16 vCPUs (AMD EPYC).", "rev-vdW-DF2 relaxation of a slab in our DFT code (126 atoms): 69 s on 16 vCPUs (Intel Xeon).", "rev-vdW-DF2 single point on a slab in our DFT code, with a search for lower electronic states, 3 runs (126 to 175 atoms): 56 to 2,322 s each on 16 vCPUs (Intel Xeon).", "r²SCAN+rVV10 single point on a slab in our DFT code, with a search for lower electronic states, 2 runs (126 to 175 atoms): 255 to 351 s each on 16 vCPUs (AMD EPYC).", "optB88-vdW single point on a slab in our DFT code, with a search for lower electronic states, 2 runs (126 to 175 atoms): 80 to 435 s each on 16 vCPUs (AMD EPYC, Intel Xeon).", "RPBE single point on a slab in our DFT code, with a search for lower electronic states, 2 runs (126 to 175 atoms): 72 to 76 s each on 16 vCPUs (AMD EPYC).", "searches for saddles and their ends with a learned potential, and not DFT (175 atoms): 39 s on one shared H100.", "rev-vdW-DF2 relaxation of a held top in our DFT code, with the learned potential PET-MAD choosing the steps (175 atoms): 284 s on 16 vCPUs (AMD EPYC).", "rev-vdW-DF2 force constants of an adsorbate by finite differences in our DFT code, 9 runs (175 atoms): 936 to 2,909 s each on 16 vCPUs (AMD EPYC, Intel Xeon)."]}